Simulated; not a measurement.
{"material": "amorphous SiO₂/largely crystalline HfO₂ with an oxide layer of 50% Pb and 50% Ti", "family": "dipole layers between amorphous silica and largely crystalline hafnia", "design": {"dopant": "Ti", "codopant": "Pb", "share": 50}, "added_cations_1e14_per_cm2": {"Pb": 3.63, "Ti": 3.63}, "method": "Learned potentials made this structure. NEP89 quenched the two films, and PET-MAD relaxed them, and then, with every mass set to 25 u, melted the middle of the stack at 5000 K, held it at 3200 K for 4.5 ps, cooled it to 1400 K in 9 ps and then to 100 K, and relaxed it. r²SCAN at 500 eV (PAW, Γ point, dipole correction) then relaxed it for up to 12 steps, towards 0.12 eV/Å. Atoms tagged 0 stayed where the potentials put them, and those tagged 2 moved as one body. The undoped stacks' and crystalline oxides' values were calculated beforehand in the DFT code, with the same PAW files. A threshold shift is the vacuum step of a blank, which is the same stack with a layer of HfO₂, less this stack's.", "check_against_measurements": "This method missed its check: for six elements, differences between mean shifts were 0.32 V off, where 0.25 was allowed and predicting no change gives 0.44. That supports a large change's direction, and not its size. The other quantities are unchecked. No measured shift was compared for Pb. Measured with Ti alone, in other stacks: about +0.25 V for 1 nm of its oxide (Maeng et al., Applied Physics Letters 96, 082905, 2010).", "limits": "There is no silicon channel, gate metal or fixed charge, and the layer was put at the interface by hand. The potentials have no explicit long-range electrostatics. PET-MAD's energies favour large dipoles more than r²SCAN's do, so it probably exaggerates differences between layers. The slab's free faces can set its gap. The melt's height is fixed by an assumed volume for each oxide, which the added thickness mostly repeats.", "note": "This is one small glass. Its step scatters from glass to glass by 0.6 to 1.2 V, depending on the layer, so only the mean of many is a prediction. A state's shares are as the DFT code divides it among the atoms, and another division would give other shares.", "zero_of_the_shifts": "The blank only adds HfO₂ to HfO₂, which should shift nothing, yet its vacuum step lies 0.26 ± 0.05 V from that of the stack with no layer, for an unknown cause. So the zero of these shifts is unsure by about that much, and those from the blank were mostly more negative than the measured ones.", "threshold_shift_of_all_cells_V": {"mean": -0.456, "standard_error": 0.061, "cells": 127, "mean_from_the_stack_with_no_layer": -0.196}, "r2SCAN": {"vacuum_step_hafnia_less_silica_eV": -0.461, "slab_gap_eV": 3.228, "highest_filled_state_shares": {"O": 0.95, "Si": 0.0, "Hf": 0.05, "Ti": 0.0, "Pb": 0.0}, "lowest_empty_state_shares": {"O": 0.21, "Si": 0.01, "Hf": 0.02, "Ti": 0.75, "Pb": 0.01}, "threshold_shift_V": -0.967, "largest_force_left_eV_per_angstrom": 0.248, "dopants": {"Pb": {"effective_coordination_number": 4.07, "oxygen_bond_angstrom": 2.43, "share_of_its_oxygens_on_Si": 0.41, "share_of_its_oxygens_on_Hf": 0.53}, "Ti": {"effective_coordination_number": 4.38, "oxygen_bond_angstrom": 1.866, "share_of_its_oxygens_on_Si": 0.5, "share_of_its_oxygens_on_Hf": 0.25}}, "Si_O_Si_bridges": 42, "oxygens_on_one_Si": 12, "O_O_bonds": 0}, "structure_from_the_learned_potentials": {"cell_angstrom": [10.5, 10.5, 29.0], "elements": "O Si Si Si O O O Si O O O Si Si O Si O Si Si Si O Si O O Si O O O Si Si O O O O O Si O O Si O O Si O O O O Si O O Si O O O O Si O Si O O O Si Si O O Si O O O O O O O O O O O O O O O Hf O O O Hf O O O Hf O O Hf O Hf O O O O Hf O O O Hf O O Hf O O Hf Hf Hf O O O Hf O Hf O O O O O Hf Hf Hf Hf O O O Hf Hf O O Hf O O O Hf Hf Hf O Hf O O O Ti Ti O Pb Pb O O O O O O O Pb Ti O Pb O O O Ti", "tags": "00111100000110111001000110100110001110100111110011010100111110001101111012212111111212121221211121122221122121122121221212122111122212221121222111111111111111111111", "positions_angstrom": [[3.377, 3.662, 5.775], [4.443, 4.417, 6.759], [7.327, 6.805, 8.771], [6.371, 2.09, 10.676], [7.492, 6.908, 12.992], [1.497, 5.049, 12.731], [4.053, 10.207, 8.224], [3.452, 9.07, 7.221], [10.32, 10.194, 5.588], [0.429, 7.787, 6.872], [9.6, 4.135, 7.086], [4.911, 0.031, 12.387], [4.392, 0.552, 9.532], [0.727, 4.237, 5.131], [4.14, 5.131, 14.515], [5.951, 1.096, 9.442], [1.341, 5.97, 14.071], [1.226, 7.245, 8.22], [0.24, 4.218, 8.205], [3.784, 3.941, 13.399], [5.361, 7.169, 6.703], [0.87, 9.965, 8.043], [9.397, 2.346, 5.098], [7.056, 0.377, 15.687], [0.65, 1.347, 9.971], [4.699, 8.564, 6.317], [9.965, 2.639, 11.94], [9.644, 3.925, 5.5], [10.428, 0.563, 8.718], [2.673, 5.654, 15.0], [9.386, 10.099, 9.592], [4.219, 6.012, 6.636], [7.773, 5.666, 7.731], [6.551, 6.678, 5.711], [0.714, 1.623, 11.602], [5.374, 3.364, 10.592], [10.062, 3.876, 9.619], [0.819, 9.331, 6.543], [7.844, 2.737, 10.575], [2.749, 7.837, 8.058], [1.814, 3.294, 5.978], [8.477, 7.924, 8.689], [0.598, 0.313, 12.546], [6.109, 1.159, 12.003], [4.926, 4.682, 15.856], [2.593, 3.952, 12.251], [6.019, 4.172, 6.366], [0.948, 5.666, 8.316], [9.532, 8.476, 9.773], [4.2, 10.244, 10.929], [9.992, 1.498, 7.465], [0.015, 5.734, 14.969], [1.41, 1.772, 5.567], [3.971, 3.41, 9.768], [2.364, 9.515, 6.092], [7.235, 5.285, 6.221], [4.806, 6.316, 13.586], [3.452, 1.879, 9.599], [0.514, 7.879, 9.542], [9.16, 3.623, 10.943], [8.164, 6.514, 11.576], [4.112, 3.984, 8.284], [5.928, 7.349, 8.231], [10.37, 1.303, 5.884], [7.148, 6.337, 10.312], [2.022, 2.444, 12.119], [1.483, 3.366, 7.576], [9.074, 7.856, 11.226], [3.931, 0.481, 13.555], [8.886, 5.053, 11.676], [3.028, 4.324, 10.722], [8.346, 4.826, 5.105], [10.471, 1.53, 18.216], [3.425, 5.379, 22.085], [10.424, 0.128, 22.082], [8.795, 1.507, 20.233], [6.924, 7.906, 21.894], [5.108, 4.031, 19.636], [1.642, 4.057, 20.008], [3.525, 8.037, 19.723], [5.217, 9.325, 19.934], [10.381, 4.286, 18.125], [0.183, 1.75, 14.853], [10.425, 3.905, 23.47], [1.75, 9.26, 19.904], [8.673, 2.611, 23.842], [10.04, 9.449, 14.821], [1.675, 1.242, 22.364], [1.684, 1.474, 20.134], [5.174, 7.864, 23.85], [3.425, 3.904, 23.467], [6.804, 6.767, 18.151], [5.176, 1.241, 22.364], [1.262, 7.704, 16.648], [1.81, 6.735, 20.194], [3.443, 1.45, 18.202], [3.423, 2.652, 21.881], [8.752, 0.267, 18.593], [5.053, 1.546, 20.224], [1.678, 5.051, 23.901], [3.425, 0.126, 22.079], [8.675, 6.497, 22.382], [1.674, 2.611, 23.835], [5.185, 6.806, 20.265], [1.637, 5.489, 18.569], [8.675, 10.308, 23.898], [10.426, 5.381, 22.089], [6.858, 8.057, 19.813], [10.424, 9.161, 23.477], [1.675, 0.174, 18.429], [3.544, 6.67, 18.144], [5.175, 2.61, 23.836], [10.417, 2.656, 21.883], [8.677, 5.465, 18.593], [5.175, 5.05, 23.9], [10.444, 8.211, 19.786], [10.416, 7.908, 21.896], [8.672, 7.865, 23.856], [8.628, 9.229, 19.992], [6.923, 2.654, 21.882], [8.662, 4.023, 20.003], [8.674, 1.244, 22.367], [6.873, 2.968, 19.756], [5.177, 6.493, 22.378], [6.926, 3.903, 23.47], [7.205, 9.317, 15.141], [3.49, 9.42, 18.073], [6.899, 1.404, 18.562], [5.163, 0.288, 18.525], [3.425, 9.159, 23.474], [6.927, 5.379, 22.086], [1.676, 10.306, 23.895], [10.428, 2.88, 19.726], [5.174, 10.306, 23.896], [1.672, 7.865, 23.848], [8.677, 5.052, 23.902], [5.04, 5.178, 17.89], [3.367, 2.868, 19.698], [6.925, 9.159, 23.476], [8.8, 7.246, 16.394], [1.675, 6.494, 22.378], [6.926, 0.126, 22.082], [3.422, 7.904, 21.893], [8.507, 6.691, 20.227], [7.223, 7.984, 16.669], [0.83, 0.192, 14.51], [5.569, 0.554, 16.37], [3.223, 8.424, 15.963], [8.979, 2.806, 15.695], [1.232, 7.583, 13.922], [2.056, 0.055, 15.952], [7.414, 1.341, 14.424], [8.358, 0.717, 16.617], [5.898, 7.254, 15.665], [6.995, 9.339, 18.004], [10.388, 6.682, 18.54], [8.441, 10.201, 13.09], [10.475, 7.627, 15.48], [5.66, 9.132, 12.846], [3.766, 1.75, 15.398], [3.204, 4.176, 18.021], [7.027, 4.258, 18.038], [10.41, 9.556, 18.219], [6.036, 7.618, 13.848]]}, "structure_after_r2SCAN": {"cell_angstrom": [10.5, 10.5, 29.0], "elements": "O Si Si Si O O O Si O O O Si Si O Si O Si Si Si O Si O O Si O O O Si Si O O O O O Si O O Si O O Si O O O O Si O O Si O O O O Si O Si O O O Si Si O O Si O O O O O O O O O O O O O O O Hf O O O Hf O O O Hf O O Hf O Hf O O O O Hf O O O Hf O O Hf O O Hf Hf Hf O O O Hf O Hf O O O O O Hf Hf Hf Hf O O O Hf Hf O O Hf O O O Hf Hf Hf O Hf O O O Ti Ti O Pb Pb O O O O O O O Pb Ti O Pb O O O Ti", "tags": "00111100000110111001000110100110001110100111110011010100111110001101111012212111111212121221211121122221122121122121221212122111122212221121222111111111111111111111", "positions_angstrom": [[3.377, 3.662, 5.775], [4.443, 4.417, 6.759], [7.34, 6.82, 8.755], [6.334, 2.056, 10.798], [7.463, 6.884, 12.904], [1.581, 5.08, 12.62], [4.053, 10.207, 8.224], [3.452, 9.07, 7.221], [10.32, 10.194, 5.588], [0.429, 7.787, 6.872], [9.6, 4.135, 7.086], [4.661, 0.054, 12.404], [4.394, 0.514, 9.564], [0.727, 4.237, 5.131], [4.213, 5.201, 14.362], [5.98, 0.975, 9.606], [1.488, 6.027, 13.943], [1.226, 7.245, 8.22], [0.24, 4.218, 8.205], [3.931, 4.0, 13.242], [5.361, 7.169, 6.703], [0.87, 9.965, 8.043], [9.397, 2.346, 5.098], [7.496, 0.795, 15.341], [0.71, 1.421, 9.856], [4.699, 8.564, 6.317], [10.114, 2.659, 11.895], [9.644, 3.925, 5.5], [10.428, 0.563, 8.718], [2.718, 5.516, 14.926], [9.431, 10.1, 9.641], [4.219, 6.012, 6.636], [7.773, 5.666, 7.731], [6.551, 6.678, 5.711], [0.861, 1.689, 11.472], [5.497, 3.41, 10.495], [9.984, 3.856, 9.581], [0.819, 9.331, 6.543], [7.871, 2.566, 10.762], [2.749, 7.837, 8.058], [1.814, 3.294, 5.978], [8.489, 7.945, 8.679], [0.799, 0.334, 12.325], [5.735, 1.303, 12.135], [5.199, 4.891, 15.581], [2.7, 4.016, 12.146], [6.019, 4.172, 6.366], [0.948, 5.666, 8.316], [9.553, 8.462, 9.778], [4.062, 10.187, 10.923], [9.992, 1.498, 7.465], [0.106, 5.959, 14.767], [1.41, 1.772, 5.567], [4.057, 3.426, 9.756], [2.364, 9.515, 6.092], [7.235, 5.285, 6.221], [4.669, 6.468, 13.433], [3.541, 1.894, 9.61], [0.537, 7.884, 9.54], [9.162, 3.557, 10.956], [8.185, 6.464, 11.536], [4.112, 3.984, 8.284], [5.928, 7.349, 8.231], [10.37, 1.303, 5.884], [7.166, 6.327, 10.277], [2.177, 2.505, 11.944], [1.483, 3.366, 7.576], [9.125, 7.78, 11.203], [3.542, 0.413, 13.517], [8.867, 4.994, 11.656], [3.144, 4.423, 10.64], [8.346, 4.826, 5.105], [10.856, 2.031, 17.793], [3.805, 5.858, 21.746], [10.804, 0.606, 21.743], [9.216, 1.962, 19.879], [7.303, 8.385, 21.556], [5.507, 4.489, 19.305], [1.995, 4.547, 19.648], [3.941, 8.486, 19.422], [5.636, 9.802, 19.656], [10.762, 4.753, 17.71], [0.962, 1.985, 14.541], [10.804, 4.384, 23.132], [2.164, 9.736, 19.584], [9.053, 3.09, 23.503], [10.615, 9.658, 14.662], [2.054, 1.72, 22.026], [2.056, 1.966, 19.773], [5.553, 8.342, 23.511], [3.805, 4.382, 23.129], [7.106, 7.162, 17.847], [5.556, 1.719, 22.026], [1.649, 7.693, 16.499], [2.252, 7.214, 19.824], [3.851, 1.911, 17.834], [3.803, 3.131, 21.542], [9.139, 0.696, 18.265], [5.427, 2.019, 19.878], [2.058, 5.53, 23.563], [3.804, 0.604, 21.74], [9.054, 6.976, 22.043], [2.053, 3.09, 23.496], [5.56, 7.268, 19.952], [2.013, 6.005, 18.164], [9.054, 10.786, 23.56], [10.805, 5.86, 21.75], [7.244, 8.49, 19.496], [10.803, 9.639, 23.138], [2.074, 0.607, 18.092], [4.008, 7.139, 17.778], [5.554, 3.088, 23.498], [10.797, 3.135, 21.545], [9.028, 5.943, 18.237], [5.555, 5.529, 23.561], [10.859, 8.71, 19.488], [10.795, 8.386, 21.557], [9.051, 8.343, 23.518], [9.02, 9.683, 19.665], [7.303, 3.133, 21.543], [9.06, 4.477, 19.636], [9.054, 1.723, 22.028], [7.274, 3.415, 19.411], [5.556, 6.971, 22.039], [7.306, 4.382, 23.131], [7.652, 9.675, 14.972], [3.943, 9.849, 17.796], [7.306, 1.814, 18.259], [5.573, 0.726, 18.238], [3.804, 9.638, 23.135], [7.306, 5.858, 21.748], [2.055, 10.785, 23.557], [10.825, 3.37, 19.375], [5.553, 10.785, 23.558], [2.051, 8.343, 23.51], [9.056, 5.531, 23.564], [5.459, 5.582, 17.564], [3.729, 3.356, 19.364], [7.304, 9.637, 23.137], [9.162, 7.554, 16.259], [2.054, 6.972, 22.04], [7.305, 0.605, 21.743], [3.802, 8.383, 21.554], [8.783, 7.11, 19.902], [7.575, 8.365, 16.373], [1.487, 0.37, 14.237], [6.008, 0.976, 16.039], [3.606, 8.669, 15.835], [9.9, 3.152, 15.65], [1.576, 7.631, 13.77], [2.399, 0.296, 15.937], [7.869, 1.546, 13.965], [8.769, 1.16, 16.292], [6.168, 7.548, 15.433], [7.393, 9.723, 17.689], [10.723, 7.096, 18.404], [8.906, 10.313, 12.929], [10.839, 7.861, 15.304], [5.533, 9.267, 12.915], [4.046, 2.053, 15.333], [3.581, 4.645, 17.726], [7.411, 4.657, 17.674], [10.818, 10.008, 17.893], [5.992, 7.659, 13.646]]}, "run_times": ["melt and quench of 2 cells with the learned potential PET-MAD, 64 runs (164 atoms): 3,334 to 6,077 s each on 4 vCPUs (AMD EPYC).", "r²SCAN relaxation, 127 runs (164 atoms): 115 to 1,108 s each on 16 vCPUs (AMD EPYC, Intel Xeon).", "HSE06 single point, 4 runs (164 atoms): 477 to 693 s each on 16 vCPUs (AMD EPYC)."]}